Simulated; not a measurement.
{"formula": "KCoCl3", "space_group": "P6_3/mmc", "property": "relaxed structure and formation energy", "method": {"name": "r²SCAN+U (U = 2.3 eV on Co)", "program": "dft", "known_error": "On oxides and halides with a U in our tests, it missed measured formation enthalpies by 0.03 eV per atom and volumes by 1% on average. Its competing phases and elements may have used any of our builds. Put on one zero, their energies agreed within 0.13 meV per atom in nine of ten, but about one magnetic run in fifty ended in another state."}, "notes": ["A learned potential took the relaxation's first steps, and DFT finished it. No distortion of lower symmetry was looked for, except any that an order of spins or orbitals brings, so the crystal may be unstable against one.", "The hull is built from a list of measured and predicted phases of these elements, in the same method. Most of those were relaxed by a learned potential and then loosely by DFT, which in a few left the potential's cell as it was.", "The energies of the metals with a U, and of O₂, F₂ and Cl₂, each have a shift that is fitted to measured formation enthalpies.", "The formation energy is relative to bcc K, Co's fitted energy and Cl₂'s fitted energy.", "Its gap is called direct or indirect in the zone of the magnetic cell, which is twice as large as the crystal's primitive cell and folds its bands.", "In our tests on five chlorides and bromides, the gap in r²SCAN with a U was up to 1.5 eV too narrow.", "r²SCAN+U can choose the wrong magnetic order, or give one to a crystal that really has none."], "caution": "Some of these results are doubtful; see the notes after them.", "values": {"formation_energy_eV_per_atom": -1.531, "energy_above_hull_meV_per_atom": 22, "band_gap_eV": 2.95, "gap_is_direct": true, "least_direct_gap_eV": 2.95, "density_g_per_cm3": 2.75, "volume_Å3_per_atom": 24.66, "magnetic_order": "antiferromagnetic", "kind_of_order_is_decided_in_this_method": true, "net_moment_μB_per_formula_unit": 0.0, "dimensions_of_bonding": 3, "is_polar": false, "nearest_neighbours_Å": {"Co–Cl": 2.45, "K–Cl": 3.46}, "neighbours": {"K": "12 Cl (6 at 3.46 and 6 at 3.61 Å) [KCl₁₂ anticuboctahedron]", "Co": "6 Cl at 2.45 Å [CoCl₆ octahedron]", "Cl": "2 Co at 2.45 Å (75° apart) and 4 K (2 at 3.46 and 2 at 3.61 Å)"}, "shortest_distances_of_other_pairs_Å": {"Co–Co": 2.97}, "lowest_mixture_of_other_formulas": [{"formula": "K2CoCl4", "space_group": "P2_1/c", "share_of_atoms": 0.7, "formation_energy_eV_per_atom": -1.758, "structure_is_from": "the Materials Project"}, {"formula": "CoCl2", "space_group": "R-3m", "share_of_atoms": 0.3, "formation_energy_eV_per_atom": -1.074, "structure_is_from": "the Materials Project"}], "energy_above_that_mixture_meV_per_atom": 22}, "structure": {"cell": {"a": 6.929, "c": 5.931}, "sites": [["K", "2c", "1/3", "2/3", 0.25], ["Co", "2a", 0, 0, 0], ["Cl", "6h", 0.8375, 0.675, 0.25]], "relaxed_in": "r²SCAN+U (U = 2.3 eV on Co)", "before_relaxation": {"source": "a calculated one from the Open Quantum Materials Database", "space_group": "P6_3/mmc", "cell": {"a": 6.923, "c": 5.822}, "sites": [["K", "2c", "1/3", "2/3", 0.25], ["Co", "2a", 0, 0, 0], ["Cl", "6h", 0.8389, 0.6778, 0.25]]}}, "notes_on_the_results": {"notes": ["Through its 6 Cl, Co shares faces with 2 Co. That count leaves out K.", "Another structure of this formula, one built by analogy with a form of KMnCl₃, in space group Pnma, lies 22 meV per atom below the crystal. That structure has a formation energy of −1.553 eV per atom and 23.4 Å³ per atom, and is listed with 20 atoms in its primitive cell. On its own mesh of k-points, that structure's gap is 3.1 eV in r²SCAN+U (a full calculation may find another magnetic order, and a gap that differs by about 1 eV).", "The relaxed crystal is itself among the listed phases, one built by analogy with a form of RbCoCl₃.", "Occupations of the d shells' natural orbitals, out of 1 for each spin, with U = 2.3 eV on Co: Co, majority 1.00 × 5 and minority 1.00 × 2, 0.14 × 2, 0.04.", "The electrons with a U may settle in several states, and this is the lowest that a search found in this cell."]}, "run_times": {"relaxation_and_ground_state": ["The learned potential PET-OMat, first guess at the structure, which DFT may not use (10 atoms): 9 s on 4 vCPUs (AMD EPYC).", "r²SCAN+U single point, 14 runs: from 5 s (10 atoms, 36 k-points, light settings) to 33 s (20 atoms, 32 k-points, spin-polarised, light settings) on 4 vCPUs, summing to 4.0 min.", "r²SCAN+U single point (20 atoms, 126 k-points, spin-polarised): 14 s on 16 vCPUs (AMD EPYC).", "r²SCAN+U search for the lowest filling of the orbitals, 2 runs (spin-polarised, light settings): 27 s (20 atoms, 8 k-points) and 60 s (10 atoms, 3×3×3 k-mesh) on 4 vCPUs.", "r²SCAN+U relaxation (10 atoms, 4×4×4 k-mesh, spin-polarised, 6 steps): 19 s on 4 vCPUs (AMD EPYC).", "r²SCAN+U relaxation (20 atoms, 126 k-points, spin-polarised, 4 steps): 14 s on 16 vCPUs (AMD EPYC).", "r²SCAN+U single point with band energies, 2 runs (20 atoms, 126 k-points, spin-polarised): 14 s (bands at 26 k-points) and 22 s (bands at 58 k-points) on 16 vCPUs (AMD EPYC).", "Together these used 41 vCPU-minutes."]}}